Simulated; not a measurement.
{"formula": "SrMgF4", "space_group": "Cmc2_1", "property": "point defect", "of": {"defect": "O on F's site", "site": ["F", "4a", 0, 0.0844, 0.5743]}, "method": {"name": "HSE06 supercell at one k-point, with the atoms held where r²SCAN left them after a search in PBEsol, and corrected for its size", "program": "VASP 6.6.1, with our DFT code for the band gap and the permittivities, and pydefect 0.10.1 for the correction", "known_error": "Only two deep acceptors' levels were checked, which were 0.06 and 0.13 eV deeper than measured."}, "notes": ["The remaining notes are on the crystal's structure and ground state.", "The gap of a halide in r²SCAN is typically 25 to 35% too narrow, by our tests."], "caution": "Some of these results are doubtful; see the notes after them.", "structure": {"cell": {"a": 3.942, "b": 14.403, "c": 5.61}, "sites": [["Sr", "4a", 0, 0.1578, 0], ["Mg", "4a", 0, 0.4156, 0.0532], ["F", "4a", 0, 0.0844, 0.5743], ["F", "4a", 0, 0.2984, 0.2457], ["F", "4a", 0, 0.3384, 0.7684], ["F", "4a", 0, 0.4659, 0.3888]], "relaxed_in": "r²SCAN", "starting_structure": "a measured one from the Crystallography Open Database"}, "values": {"stable_charges": null, "transition_levels": null}, "ground_state": {"method": "r²SCAN", "program": "our DFT code", "energy_above_hull_meV_per_atom": 18, "magnetic_order": "none"}, "notes_on_the_results": {"notes": ["Charges from +3 to −1 were calculated, in a supercell of 72 atoms whose images lie 10.9 Å apart. There, at one mean-value k-point, away from Γ, VASP relaxed 20 defect structures with PBEsol, and then, with r²SCAN, the best at each charge that the defect held. A relaxation stops, often at its first step in the second functional, once it is predicted to gain under 4 meV more in the first or 8 meV in the second, and that gain is counted. One that runs out of steps may have up to 50 meV left. The size correction (after Kumagai and Oba) uses a static permittivity of 6.8 to 16.4 by axis. Of three sites it is on the one that is lowest at a charge of −1, by 0.11 and 0.21 eV in PBEsol. Its other charges were started only there, and on another site its levels may differ. Of the four sites that F has, only three were calculated.", "VASP then ran HSE06 on five of the defect's structures and on the perfect cell, with the atoms held. Those are the states that were stable in r²SCAN or might become so, and the hybrid hasn't tested any other charge. The valence-band top is the perfect cell's highest level, moved by r²SCAN's step from its k-point to the true top, and the gap of 9.1 eV is HSE06's by our DFT code.", "Its levels in HSE06 aren't settled, since not every run finished soundly.", "Counting from the valence-band top, the study from r²SCAN's energies, in the same gap, has (+3/+2) at 0.04 eV; (+2/+1) at 1.09 eV; (+1/0) at 2.00 eV; (0/−1) at 4.40 eV. Not all of that study's levels are settled.", "These further numbers aren't settled. By HSE06's own states, at +2, +1, 0 and −1, (+2/+1) lies 0.96 eV above the valence-band top, (+1/0) lies 2.11 eV above the valence-band top and (0/−1) lies 4.48 eV above the valence-band top.", "Another form of this crystal is 2 meV per atom lower, so this one may be unstable to a distortion that this supercell can't hold."]}, "run_times": {"this_property": ["Our DFT code, r²SCAN single point (12 atoms, 60 k-points): 10 s on 4 vCPUs (AMD EPYC).", "Our DFT code, HSE06 single point with band energies (12 atoms, 36 k-points, bands at 3 k-points): 34 s on 16 vCPUs (AMD EPYC).", "Our DFT code, r²SCAN single point with band energies (12 atoms, 144 k-points, bands at 4 k-points): 12 s on 4 vCPUs (AMD EPYC).", "Our DFT code, r²SCAN DFPT Γ-point phonons, permittivity and Born charges with their ground state (12 atoms, 60 k-points, further k-points of its own for the field's response): 22 s on 16 vCPUs (AMD EPYC).", "pydefect, finite-size charge corrections, 24 runs: 2 to 3 s each on 4 vCPUs, summing to 52 s.", "Its runs, timed or not, include those on the perfect crystal, and the semilocal search for the defect's structures."]}}